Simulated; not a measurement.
{"formula": "W18O49", "space_group": "P2/m", "property": "formation and cohesive energy", "units": {"formation energy": "eV per atom", "cohesive energy": "eV per atom"}, "notes": ["The measured volume is a single paper's, mostly at room temperature, and other papers' can differ from it by 1 or 2%.", "These energies are for 0 K, without zero-point motion, and without spin–orbit coupling unless their method names it.", "The starting structure is a calculated one from the Materials Project, with 67 atoms in the primitive cell.", "This is the oxide that is also written WO₂.₇₂.", "The ground states with a U are in r²SCAN+U (U = 3 eV on W) and PBE+U (U = 6.2 eV on W).", "Each ground state has the lowest of a few collinear magnetic orders, which needn't be the real crystal's.", "A method without structure_from relaxed the crystal itself. Its time sums all of its runs on this crystal, with any search of magnetic orders. A method with structure_from starts from that ground state, whose runs its time leaves out, and so does one with relaxed_again_from, which then relaxes the crystal by its own method. Runs on elements and free atoms, which many crystals share, are mostly left out too. Machines differ, so like runs' times can differ severalfold. K-points are counted before symmetry."], "calculated": {"learned potentials": [{"method": "PET-OMATPES (a learned potential that was trained on r²SCAN), at its own relaxed structure and not DFT's", "program": "UPET 0.3.1; MACE 0.3.16; ASE 3.30", "values": {"formation energy": -2.241}, "vCPU_hours": 2.3, "longest_run": "The learned potentials MACE-MPA-0, PET-MAD, PET-OMat and PET-OMATPES, relaxation in each (196 atoms): 4.3 min on 16 vCPUs (AMD EPYC)"}], "the local density approximation": [{"method": "LDA", "program": "our DFT code", "notes": ["Its PAW files were made for PBE, and in tests two programs' LDA formation energies typically differed by 0.01 eV per atom, and by 0.02 in oxides."], "values": {"formation energy": -2.486}, "volume_above_measured_percent": -1.7, "magnetic_order": "none", "vCPU_hours": 5.5, "longest_run": "Our DFT code, LDA single point (67 atoms, 24 k-points, spin-polarised, light settings): 3.2 min on 16 vCPUs (Intel Xeon)"}], "GGAs": [{"method": "BLYP", "program": "our DFT code", "values": {"formation energy": -2.323}, "volume_above_measured_percent": 5.2, "magnetic_order": "none", "vCPU_hours": 4.9, "longest_run": "Our DFT code, BLYP single point (134 atoms, 12 k-points, spin-polarised, light settings): 2.2 min on 16 vCPUs (Intel Xeon)"}, {"method": "PBE", "program": "VASP 6.6.1", "values": {"formation energy": -2.149}, "volume_above_measured_percent": 2.8, "magnetic_order": "none"}, {"method": "PBE", "program": "our DFT code", "values": {"formation energy": -2.151}, "volume_above_measured_percent": 2.8, "magnetic_order": "none", "vCPU_hours": 6.6, "longest_run": "Our DFT code, PBE single point (134 atoms, 12 k-points, spin-polarised, light settings): 3.7 min on 16 vCPUs (Intel Xeon)"}, {"method": "PBEsol", "program": "our DFT code", "values": {"formation energy": -2.211}, "volume_above_measured_percent": 0.3, "magnetic_order": "none", "vCPU_hours": 4.0, "longest_run": "Our DFT code, PBEsol relaxation (67 atoms, 54 k-points, 7 steps): 88 s on 16 vCPUs (Intel Xeon)"}, {"method": "PBEsol", "program": "VASP 6.6.1", "values": {"formation energy": -2.212}, "volume_above_measured_percent": 0.4, "magnetic_order": "none"}, {"method": "revPBE", "program": "our DFT code", "values": {"formation energy": -2.0}, "volume_above_measured_percent": 4.0, "magnetic_order": "none", "vCPU_hours": 7.4, "longest_run": "Our DFT code, revPBE single point (67 atoms, 24 k-points, spin-polarised, light settings): 2.2 min on 16 vCPUs (Intel Xeon)"}, {"method": "RPBE", "program": "our DFT code", "values": {"formation energy": -1.994}, "volume_above_measured_percent": 4.5, "magnetic_order": "none", "vCPU_hours": 11, "longest_run": "Our DFT code, RPBE single point (134 atoms, 12 k-points, spin-polarised, light settings): 8.1 min on 16 vCPUs (Intel Xeon)"}], "GGAs with dispersion forces": [{"method": "BEEF-vdW", "program": "VASP 6.6.1", "values": {"formation energy": -2.117}, "volume_above_measured_percent": 3.2, "magnetic_order": "none"}, {"method": "optB86b-vdW", "program": "VASP 6.6.1", "values": {"formation energy": -2.277}, "volume_above_measured_percent": 1.5, "magnetic_order": "none"}, {"method": "optB88-vdW", "program": "VASP 6.6.1", "values": {"formation energy": -2.376}, "volume_above_measured_percent": 2.2, "magnetic_order": "none"}, {"method": "PBE+D3", "program": "our DFT code", "values": {"formation energy": -2.13}, "volume_above_measured_percent": 1.7, "magnetic_order": "none", "vCPU_hours": 6.1, "longest_run": "Our DFT code, PBE+D3 single point with band energies (67 atoms, 60 k-points, bands at 94 k-points): 5.5 min on 16 vCPUs (Intel Xeon)"}, {"method": "rev-vdW-DF2", "program": "VASP 6.6.1", "values": {"formation energy": -2.27}, "volume_above_measured_percent": 1.7, "magnetic_order": "none"}, {"method": "revPBE+D3", "program": "our DFT code", "values": {"formation energy": -1.978}, "volume_above_measured_percent": 1.9, "magnetic_order": "none", "vCPU_hours": 12, "longest_run": "Our DFT code, revPBE+D3 single point (134 atoms, 12 k-points, spin-polarised, light settings): 11 min on 16 vCPUs (Intel Xeon)"}, {"method": "rVV10", "program": "VASP 6.6.1", "values": {"formation energy": -2.317}, "volume_above_measured_percent": 4.2, "magnetic_order": "none"}, {"method": "vdW-DF-cx", "program": "VASP 6.6.1", "values": {"formation energy": -2.207}, "volume_above_measured_percent": 0.9, "magnetic_order": "none"}, {"method": "vdW-DF2", "program": "VASP 6.6.1", "values": {"formation energy": -2.48}, "volume_above_measured_percent": 6.9, "magnetic_order": "none"}, {"method": "vdW-DF3-opt2", "program": "VASP 6.6.1", "values": {"formation energy": -2.307}, "volume_above_measured_percent": 1.4, "magnetic_order": "none"}, {"method": "BEEF-vdW, with its ensemble's spread", "program": "VASP 6.6.1", "relaxed_again_from": "r²SCAN+U", "uncertainty_of_the_calculation": {"formation energy": 0.28}, "values": {"formation energy": -2.117}}], "meta-GGAs": [{"method": "MS2", "program": "VASP 6.6.1", "values": {"formation energy": -2.122}, "volume_above_measured_percent": 0.2, "magnetic_order": "none"}, {"method": "revTPSS", "program": "VASP 6.6.1", "notes": ["In our tests this functional took one or more elements, which it isn't run on, to energies that seem too low by over 0.1 eV per atom. A compound could do the same."], "values": {"formation energy": -2.068}, "volume_above_measured_percent": 1.7, "magnetic_order": "none"}, {"method": "r²SCAN", "program": "our DFT code", "values": {"formation energy": -2.3, "cohesive energy": 6.52}, "volume_above_measured_percent": 0.3, "magnetic_order": "none", "vCPU_hours": 16, "longest_run": "Our DFT code, r²SCAN single point (67 atoms, 24 k-points, spin-polarised, light settings): 9.8 min on 16 vCPUs (Intel Xeon)"}, {"method": "r²SCAN", "program": "VASP 6.6.1", "values": {"formation energy": -2.307, "cohesive energy": 6.5}, "volume_above_measured_percent": 0.4, "magnetic_order": "none"}, {"method": "r²SCAN+D3", "program": "our DFT code", "values": {"formation energy": -2.293}, "volume_above_measured_percent": -0.2, "magnetic_order": "none", "vCPU_hours": 15, "longest_run": "Our DFT code, r²SCAN+D3 single point (67 atoms, 108 k-points, spin-polarised): 9.8 min on 16 vCPUs (Intel Xeon)"}, {"method": "r²SCAN+D4", "program": "our DFT code", "values": {"formation energy": -2.322}, "volume_above_measured_percent": -0.1, "magnetic_order": "none", "vCPU_hours": 19, "longest_run": "Our DFT code, r²SCAN+D4 single point (67 atoms, 24 k-points, spin-polarised, light settings): 9.4 min on 16 vCPUs (Intel Xeon)"}, {"method": "r²SCAN+rVV10", "program": "our DFT code", "values": {"formation energy": -2.319, "cohesive energy": 6.66}, "volume_above_measured_percent": -0.3, "magnetic_order": "none", "vCPU_hours": 15, "longest_run": "Our DFT code, r²SCAN+rVV10 single point (67 atoms, 24 k-points, spin-polarised, light settings): 5.9 min on 16 vCPUs (Intel Xeon)"}, {"method": "r²SCAN+rVV10, corrected for spin–orbit coupling", "program": "our DFT code", "structure_from": "r²SCAN+rVV10", "spin_orbit_shift_from": {"formation energy": "r²SCAN+rVV10+SOC in our DFT code", "cohesive energy": "r²SCAN+rVV10+SOC in our DFT code"}, "values": {"formation energy": -2.307, "cohesive energy": 6.55}, "vCPU_hours": 0.79, "longest_run": "Our DFT code, r²SCAN+rVV10+SOC single point with density of states (67 atoms, 30 k-points, 240-point k-mesh for the density of states): 3.0 min on 16 vCPUs (AMD EPYC)"}, {"method": "r²SCAN, corrected for spin–orbit coupling", "program": "our DFT code", "structure_from": "r²SCAN", "spin_orbit_shift_from": {"formation energy": "r²SCAN+SOC in our DFT code", "cohesive energy": "r²SCAN+SOC in our DFT code"}, "values": {"formation energy": -2.287, "cohesive energy": 6.41}, "vCPU_hours": 1.2, "longest_run": "Our DFT code, r²SCAN+SOC single point with density of states (67 atoms, 30 k-points, 240-point k-mesh for the density of states): 4.7 min on 16 vCPUs (AMD EPYC)"}], "functionals with a Hubbard U": [{"method": "PBE+U", "program": "our DFT code", "is_fitted_to_such_measurements": true, "notes": ["The reference energies of O₂, F₂, Cl₂ and each metal with a U, and most values of U, were fitted to measured formation enthalpies, which may have included this crystal's."], "values": {"formation energy": -2.221}, "volume_above_measured_percent": 5.2, "magnetic_order": "ferrimagnetic, undecided", "vCPU_hours": 838, "longest_run": "Our DFT code, PBE+U relaxation, unfinished (134 atoms, 24 k-points, spin-polarised): 5.0 h on 32 vCPUs (Intel Xeon)"}, {"method": "r²SCAN+U", "program": "our DFT code", "is_fitted_to_such_measurements": true, "notes": ["The reference energies of O₂, F₂, Cl₂ and each metal with a U, and most values of U, were fitted to measured formation enthalpies, which may have included this crystal's."], "values": {"formation energy": -2.17}, "volume_above_measured_percent": 1.4, "magnetic_order": "antiferromagnetic", "vCPU_hours": 140, "longest_run": "Our DFT code, r²SCAN+U relaxation (67 atoms, 120 k-points, spin-polarised, 20 steps): 60 min on 32 vCPUs (Intel Xeon)", "notes_on_the_results": {"notes": ["Spin–orbit coupling: no result, so neither the bands nor the formation energy is corrected for it."]}}], "hybrid functionals": [{"method": "HSE06", "program": "our DFT code", "values": {"formation energy": -2.089}, "volume_above_measured_percent": -0.5, "magnetic_order": "ferromagnetic, too faint to trust", "vCPU_hours": 134, "longest_run": "Our DFT code, HSE06 relaxation (67 atoms, 6 k-points, spin-polarised, 9 steps): 81 min on 32 vCPUs (Intel Xeon)"}, {"method": "HSE06+D3", "program": "our DFT code", "values": {"formation energy": -2.011}, "volume_above_measured_percent": -1.6, "magnetic_order": "ferrimagnetic, too faint to trust", "vCPU_hours": 97, "longest_run": "Our DFT code, HSE06+D3 relaxation (67 atoms, 6 k-points, spin-polarised, 8 steps): 52 min on 32 vCPUs (AMD EPYC)"}, {"method": "HSEsol", "program": "our DFT code", "values": {"formation energy": -2.157}, "volume_above_measured_percent": -2.0, "magnetic_order": "ferrimagnetic, too faint to trust", "vCPU_hours": 130, "longest_run": "Our DFT code, HSEsol relaxation (67 atoms, 6 k-points, spin-polarised, 8 steps): 47 min on 32 vCPUs (AMD EPYC)"}, {"method": "r²SCAN0", "program": "our DFT code", "values": {"formation energy": -2.177}, "volume_above_measured_percent": -1.7, "magnetic_order": "ferromagnetic, too faint to trust", "vCPU_hours": 138, "longest_run": "Our DFT code, r²SCAN0 relaxation (67 atoms, 6 k-points, spin-polarised, 8 steps): 64 min on 32 vCPUs (AMD EPYC)"}, {"method": "r²SCANh", "program": "our DFT code", "values": {"formation energy": -2.249}, "volume_above_measured_percent": -0.5, "magnetic_order": "ferromagnetic, too faint to trust", "vCPU_hours": 122, "longest_run": "Our DFT code, r²SCANh relaxation (67 atoms, 6 k-points, spin-polarised, 7 steps): 65 min on 32 vCPUs (Intel Xeon)"}, {"method": "HSE06, corrected for spin–orbit coupling", "program": "our DFT code", "structure_from": "HSE06", "spin_orbit_shift_from": {"formation energy": "r²SCAN+SOC in our DFT code"}, "values": {"formation energy": -2.077}, "vCPU_hours": 0.92, "longest_run": "Our DFT code, r²SCAN+SOC single point with density of states (67 atoms, 30 k-points, 240-point k-mesh for the density of states): 3.5 min on 16 vCPUs (AMD EPYC)"}]}, "without_a_value": [{"methods": ["AM05 in VASP", "LAK in VASP"], "why": "It gave no result. The electrons did not reach self-consistency."}, {"methods": ["r²SCAN in ABINIT", "SCAN in VASP"], "why": "It gave no result. It was stopped before it finished."}, {"methods": ["r²SCAN-L in VASP"], "why": "Our set-up doesn't run it."}, {"methods": ["OFR2 in VASP"], "why": "Our set-up doesn't run it."}, {"methods": ["AFQMC on cohesion"], "why": "Our set-up doesn't run it: As it's set up here, AFQMC walks closed shells at one k-point, so it takes only an insulator without moments, and this crystal isn't one."}, {"methods": ["diffusion Monte Carlo on cohesion"], "why": "Our set-up doesn't run it: As it's set up here, diffusion Monte Carlo takes only an insulator without moments, and this crystal isn't one."}, {"methods": ["the RPA on formation and cohesion"], "why": "Our set-up doesn't run it: For the cell of this crystal, with 67 atoms in 882 Å³, one of the RPA's runs could outlast the 20 hours on 32 vCPUs that a run is given here. The time also goes by a cell's electrons and its symmetry, and is longer for a metal, a magnet or a narrow gap, which take a finer k-mesh here. That goes by its ground state in r²SCAN, and not by the real crystal."}]}